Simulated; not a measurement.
{"formula": "Ca2Mg", "space_group": "I4/mmm", "property": "plasma frequency and Fermi velocity", "method": {"name": "r²SCAN", "program": "The DFT code and BoltzTraP2 26.3.1", "known_error": "In our tests on 28 metals, its plasma frequencies missed the measured ones by 13% in the median and were mostly too high, most of all in the magnets Fe and FeSn, at 1.7 and 2.6 times the measured."}, "notes": ["BoltzTraP2 interpolated the bands from 525 irreducible k-points. The sums over the Fermi surface are at 300 K, without spin–orbit coupling. The plasma frequency is Drude's, unscreened. All electrons are taken to have one mean free path λ, which isn't calculated. Correlations that make electrons heavier are left out."], "structure": {"cell": {"a": 3.96, "c": 13.546}, "sites": [["Ca", "4e", 0, 0, 0.3529], ["Mg", "2a", 0, 0, 0]], "relaxed_in": "r²SCAN", "starting_structure": "a calculated one from the Materials Project"}, "values": {"plasma_frequency_eV": 4.92, "rms_fermi_velocity_1e5_m_per_s": 6.13, "resistivity_times_mean_free_path_1e-16_ohm_m2": 13.3, "lowest_plasma_frequency_eV": 4.9, "highest_plasma_frequency_eV": 4.96, "resistivity_times_mean_free_path_along_best_axis_1e-16_ohm_m2": 13.1, "resistivity_times_mean_free_path_along_worst_axis_1e-16_ohm_m2": 13.4}, "ground_state": {"method": "r²SCAN", "program": "dft", "energy_above_hull_meV_per_atom": 17, "magnetic_order": "none"}, "notes_on_the_results": {"notes": ["The plasma frequency is 4.90 eV in the ab plane and 4.96 along c, with a root mean square of 4.92. On their own k-mesh, these sums have 0.87 states per eV and atom at the Fermi level.", "The resistivity times λ is 13.4 × 10⁻¹⁶ Ω m² in the ab plane and 13.1 along c, with a harmonic mean of 13.3.", "The remaining notes are on the crystal's structure and ground state.", "The crystal's relaxation began in space group C2/m with 6 atoms in the primitive cell, and ended within 0.03 Å of the higher symmetry of space group I4/mmm."]}, "run_times": {"this_property": ["r²SCAN single point with band energies, 5 runs (3 atoms, 400 k-points): from 11 s (bands at 87 k-points) to 15 s (bands at 320 k-points) on 4 vCPUs (Intel Xeon), summing to 66 s.", "BoltzTraP2, band interpolation and Boltzmann transport, 3 runs (3 atoms, 4 bands): from 11 s (87 irreducible k-points) to 12 s (180 irreducible k-points) on 4 vCPUs (Intel Xeon), summing to 34 s.", "Together these used 6.7 vCPU-minutes."]}}